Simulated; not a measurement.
{"reaction": "Mo(NEtMe)6 → Mo(NHMe)(NEtMe)5 + C2H4", "what": "Loss of an alkene from NEtMe in hexakis(ethylmethylamido)molybdenum, in the gas", "ligands": {"NEtMe": "ethylmethylamido", "NHMe": "methylamido"}, "about": "Each species is calculated as one uncharged molecule in vacuum, in its lowest form found, whatever its form in a real solid, liquid or vapour. Molecules are chosen to fill series, and some have never been made.", "series": ["Loss of an alkene from X in MoX6, in the gas"], "method": {"program": "The DFT code, in Gaussian basis sets, with all electrons and scalar relativity (X2C).", "structures": "Shapes, conformers and spins were searched with the learned potential OrbMol-v2. The lowest few of each spin were then relaxed in PBE0-D3(BJ), which also gave the harmonic vibrations. That used x2c-TZVPPall on C and H, and the energies' basis on other atoms.", "energies": "Single points on those structures, each with a search for lower electronic states, in x2c-TZVPPall (quadruple zeta from K on) with added diffuse functions, and with no counterpoise correction. Open shells are unrestricted, and so is a singlet where that lowers it. Each species has the spin that is lowest in ωB97M-V, which is the main method. ωB97M(2) is a double hybrid.", "thermal_terms": "An ideal gas at 1 bar, of rigid rotors with PBE0-D3(BJ)'s unscaled harmonic vibrations. The entropy of modes under about 100 cm⁻¹ is damped by Grimme's formula. Only one conformer counts, so entropies and free energies of floppy molecules are rough. All the methods share these terms, and the spin–orbit shift.", "charges_and_bond_orders": "Intrinsic charges and spin populations come from the DFT code's own form of intrinsic atomic orbitals, and bond orders are Wiberg–Mayer indices in similar orbitals.", "spin_orbit_coupling": "Its shift is that of self-consistent two-component PBE0, in a triple-zeta basis with spin–orbit core potentials on heavy atoms. A light degenerate radical has its first-order lowering instead, and a free F, Cl or Br atom has its hydride's shift plus that lowering (an atom's from the DFT code's built-in PBE atom)."}, "check_against_measurements": "This kind of step is unchecked, as the check had no such case. On 16 measured enthalpies of reductive elimination (of H2, CH4, SiH4 or a halogen, mostly from groups 13 and 14), ωB97M-V is off by a mean of 11 kJ/mol (3.7%), and passes the marks that were set beforehand.", "check_of_the_search": "Of 139 random reactions that were searched again, with 2.5 times the effort and other random starts, 0 of 263 species and 2 of 32 saddles came out over 4 kJ/mol lower. The largest fall in a barrier was 41 kJ/mol (13%). The reaction enthalpies moved by a mean of 0.1 kJ/mol (0.04%). That leaves out 1 whose repeat hadn't ended.", "doubts": ["Some of these results are doubtful; see the notes after them."], "products_less_reactants": {"enthalpy_at_298_K_kJ_per_mol": {"ωB97M-V": 67.1, "PBE0-D3(BJ)": 77.8, "r²SCAN-D4": 70.6, "ωB97M(2)": 73.8}, "agreement": "The 4 values agree on its sign. They span 11 kJ/mol, or 16% of ωB97M-V's.", "its_parts_kJ_per_mol": {"ωB97M-V electronic energy": 79.6, "spin–orbit shift": 0.0, "PBE0-D3(BJ) zero-point energy": -16.7, "heating to 298 K": 4.2}, "PBE0-D3(BJ)_entropy_at_298_K_J_per_mol_K": 181, "ωB97M-V_Gibbs_energy_at_1_bar_kJ_per_mol": {"298 K": 13, "500 K": -24, "700 K": -61}, "D3(BJ)_dispersion's_part_of_PBE0's_value_kJ_per_mol": 26.1}, "barrier": {"path": "One step, in the reactant's spin, in which a hydrogen moves from the alkyl group's second carbon to the ligand's donor atom, whose bond to that group breaks. No other mechanism was searched, and one may be faster.", "search": "It's the lowest found in 48 tries with the learned potential OrbMol-v2, refined in PBE0-D3(BJ). Only the potential's own saddle, which lies close by, was followed downhill to both sides.", "check_against_measurements": "This kind of step is unchecked, as the check had no such case. A check on 9 measured activation energies (of β-hydride elimination from alkyls of B, Al and Ga, and of the decay of SiH4, Si2H6 and GeH4) missed its marks, as only 5 gave a saddle in PBE0. With ωB97M-V added for such saddles, 9 of the same cases give one, and ωB97M-V is off by a mean of 10 kJ/mol (6.3%), and most on Si2H6, whose saddle lies under its products. Its changes between like molecules are 83% off, and too few are clear for a verdict.", "from_the_separate_reactants_to_the_saddle_without_tunnelling": {"enthalpy_at_298_K_kJ_per_mol": {"ωB97M-V": 262.9, "PBE0-D3(BJ)": 251.9, "r²SCAN-D4": 242.7, "ωB97M(2)": 302.5}, "agreement": "The 4 values agree on its sign. They span 60 kJ/mol, or 23% of ωB97M-V's.", "its_parts_kJ_per_mol": {"ωB97M-V electronic energy": 280.8, "spin–orbit shift": -0.1, "PBE0-D3(BJ) zero-point energy": -18.1, "heating to 298 K": 0.3}, "PBE0-D3(BJ)_entropy_at_298_K_J_per_mol_K": 3, "ωB97M-V_Gibbs_energy_at_1_bar_kJ_per_mol": {"298 K": 262, "500 K": 261, "700 K": 259}, "D3(BJ)_dispersion's_part_of_PBE0's_value_kJ_per_mol": -0.6}, "saddle_in_PBE0-D3(BJ)": {"imaginary_wavenumber_cm⁻¹": 2090, "breaking": [{"bond": "C–H", "length_Å": 1.543, "order": 0.35}, {"bond": "N–C", "length_Å": 1.512, "order": 0.94}], "forming": [{"bond": "N–H", "length_Å": 1.216, "order": 0.52}], "moving_hydrogen's_intrinsic_charge_e": 0.24, "centre's_intrinsic_charge_e": 1.44, "atoms_Å": "Mo 0.000 0.000 0.000; C 3.530 1.792 -1.527; C 2.976 0.679 -0.645; N 1.771 0.996 0.102; C 2.076 2.035 1.060; H 3.850 2.661 -0.951; H 2.795 2.120 -2.263; H 4.403 1.424 -2.071; H 3.765 0.398 0.072; H 2.785 -0.201 -1.252; H 1.223 2.234 1.699; H 2.362 2.978 0.579; H 2.925 1.741 1.696; C -2.440 1.777 -2.690; C -2.381 1.958 -1.201; N -0.896 1.729 -1.026; C -0.213 3.022 -1.068; H -2.528 2.663 -3.310; H -2.963 0.906 -3.068; H -1.012 1.451 -2.204; H -2.934 1.211 -0.640; H -2.661 2.950 -0.840; H -0.608 3.638 -1.882; H -0.358 3.558 -0.129; H 0.852 2.872 -1.218; C 0.100 -0.342 -4.225; C 0.914 0.011 -2.987; N 0.605 -0.739 -1.783; C 0.938 -2.131 -1.984; H 0.229 -1.385 -4.517; H -0.959 -0.146 -4.064; H 0.430 0.276 -5.063; H 0.807 1.076 -2.785; H 1.977 -0.144 -3.231; H 0.882 -2.676 -1.048; H 1.956 -2.238 -2.390; H 0.264 -2.619 -2.699; C -1.102 -0.366 3.897; C -0.090 0.424 3.077; N -0.566 0.839 1.763; C -1.382 2.017 1.946; H -0.683 -0.603 4.878; H -1.357 -1.302 3.401; H -2.026 0.192 4.062; H 0.812 -0.168 2.968; H 0.194 1.321 3.649; H -2.135 1.865 2.730; H -0.780 2.882 2.268; H -1.913 2.288 1.043; C 3.068 -2.544 0.890; C 2.103 -1.611 1.613; N 0.774 -1.557 1.031; C 0.048 -2.751 1.394; H 3.231 -2.216 -0.136; H 4.032 -2.548 1.404; H 2.704 -3.572 0.865; H 2.027 -1.943 2.661; H 2.526 -0.610 1.629; H 0.526 -3.656 0.993; H -0.966 -2.720 1.013; H 0.014 -2.880 2.485; C -2.511 -3.033 -1.331; C -2.292 -1.528 -1.435; N -1.797 -0.894 -0.223; C -2.834 -0.932 0.787; H -3.247 -3.295 -0.570; H -1.579 -3.548 -1.098; H -2.877 -3.415 -2.286; H -3.249 -1.059 -1.710; H -1.595 -1.321 -2.240; H -2.589 -0.268 1.609; H -2.970 -1.938 1.206; H -3.806 -0.641 0.364"}}, "rates": {"method": "Transition-state theory for this one path, with no tunnelling or recrossing. It's capped where the step or its reverse would outrun the collisions of hard spheres 5 Å across. It's the forward rate alone, in the high-pressure limit, so a small molecule at a reactor's pressure can be far slower, and a surface far faster. The rates aren't checked against measurements, and an error of 10 kJ/mol changes one 8-fold at 300 °C. The methods share their entropies, whose error can be tenfold too, and isn't in the spread.", "200 °C": {"log10_of_the_rate_per_s": {"ωB97M-V": -15.8, "PBE0-D3(BJ)": -14.6, "r²SCAN-D4": -13.6, "ωB97M(2)": -20.2}, "spread_across_methods_in_powers_of_ten": 6.6, "in_ωB97M-V": {"set_by": "the saddle", "ΔH_kJ_per_mol": 263, "log10_of_the_prefactor_of_exp(−ΔH/RT)_per_s": 13.3}}, "300 °C": {"log10_of_the_rate_per_s": {"ωB97M-V": -10.6, "PBE0-D3(BJ)": -9.6, "r²SCAN-D4": -8.8, "ωB97M(2)": -14.2}, "spread_across_methods_in_powers_of_ten": 5.4, "in_ωB97M-V": {"set_by": "the saddle", "ΔH_kJ_per_mol": 264, "log10_of_the_prefactor_of_exp(−ΔH/RT)_per_s": 13.4}}, "400 °C": {"log10_of_the_rate_per_s": {"ωB97M-V": -7.0, "PBE0-D3(BJ)": -6.1, "r²SCAN-D4": -5.4, "ωB97M(2)": -10.0}, "spread_across_methods_in_powers_of_ten": 4.6, "in_ωB97M-V": {"set_by": "the saddle", "ΔH_kJ_per_mol": 264, "log10_of_the_prefactor_of_exp(−ΔH/RT)_per_s": 13.5}}}, "species": [{"species": "Mo(NEtMe)6", "name": "hexakis(ethylmethylamido)molybdenum", "formula": "C18H48MoN6", "spin": "singlet", "starts_relaxed": {"by the learned potential": 76, "by DFT, until clearly higher": 2}, "in_PBE0-D3(BJ)": {"bonds_to_the_centre": [{"ligand": "NEtMe", "count": 5, "distances_Å": {"Mo–N": 2.028}, "bond_order": 0.85, "relaxed_force_constant_N_per_m": 246, "ligand's_intrinsic_charge_e": -0.25}, {"ligand": "NEtMe", "count": 1, "distances_Å": {"Mo–N": 2.039}, "bond_order": 0.84, "relaxed_force_constant_N_per_m": 232, "ligand's_intrinsic_charge_e": -0.26}], "angles_degrees": {"N–Mo–N": [88, 89, 90, 91, 92, 178, 179]}, "centre's_charge_e": {"intrinsic": 1.5, "Bader": 2.44}, "dipole_moment_D": 0.08, "highest_filled_level_eV": -5.4, "orbital_gap_eV": 3.7, "zero_point_energy_kJ_per_mol": 1753.8, "entropy_at_298_K_J_per_mol_K": 851, "strongest_harmonic_infrared_bands_[cm⁻¹,km/mol]": [[893, 309], [1021, 559], [2963, 690], [2972, 404], [3053, 275]], "atoms_Å": "Mo 0.000 0.000 0.000; C 3.134 2.024 2.010; C 2.037 2.150 0.958; N 1.776 0.968 0.156; C 2.946 0.650 -0.629; H 4.109 1.803 1.574; H 2.902 1.248 2.740; H 3.225 2.970 2.548; H 2.316 2.976 0.284; H 1.111 2.442 1.446; H 2.735 -0.160 -1.317; H 3.794 0.347 -0.002; H 3.286 1.523 -1.208; C -0.205 3.992 -1.022; C 0.053 2.630 -1.656; N -0.735 1.539 -1.105; C -2.097 1.674 -1.570; H -1.235 4.326 -1.155; H 0.443 4.741 -1.483; H 0.008 3.970 0.046; H 1.107 2.386 -1.551; H -0.148 2.708 -2.736; H -2.170 1.522 -2.659; H -2.750 0.957 -1.085; H -2.496 2.678 -1.378; C 1.587 0.117 -3.802; C 0.339 -0.383 -3.083; N 0.554 -0.903 -1.742; C 1.154 -2.213 -1.855; H 2.012 0.983 -3.296; H 2.359 -0.651 -3.872; H 1.327 0.414 -4.820; H -0.112 -1.175 -3.702; H -0.380 0.430 -3.033; H 1.237 -2.687 -0.885; H 2.160 -2.173 -2.296; H 0.557 -2.860 -2.513; C -0.951 -0.221 3.916; C -0.050 0.624 3.025; N -0.584 0.911 1.706; C -1.522 2.003 1.793; H -0.493 -0.345 4.900; H -1.102 -1.210 3.484; H -1.929 0.240 4.065; H 0.906 0.119 2.922; H 0.153 1.577 3.537; H -2.288 1.820 2.559; H -1.019 2.940 2.077; H -2.026 2.167 0.847; C 3.047 -2.628 1.067; C 2.086 -1.613 1.674; N 0.763 -1.545 1.076; C 0.039 -2.752 1.411; H 3.295 -2.372 0.037; H 3.975 -2.637 1.644; H 2.644 -3.642 1.080; H 1.972 -1.854 2.743; H 2.539 -0.627 1.616; H 0.403 -3.630 0.859; H -1.016 -2.643 1.183; H 0.152 -2.989 2.478; C -2.312 -3.095 -1.217; C -2.326 -1.574 -1.308; N -1.809 -0.895 -0.129; C -2.845 -0.866 0.878; H -2.887 -3.462 -0.365; H -1.293 -3.468 -1.125; H -2.752 -3.524 -2.120; H -3.363 -1.247 -1.480; H -1.755 -1.269 -2.180; H -2.475 -0.439 1.801; H -3.224 -1.873 1.096; H -3.712 -0.279 0.540"}}, {"species": "Mo(NHMe)(NEtMe)5", "name": "pentakis(ethylmethylamido)(methylamido)molybdenum", "formula": "C16H44MoN6", "spin": "singlet", "starts_relaxed": {"by the learned potential": 96, "by DFT, until clearly higher": 2}, "in_PBE0-D3(BJ)": {"bonds_to_the_centre": [{"ligand": "NHMe", "count": 1, "distances_Å": {"Mo–N": 1.995}, "bond_order": 0.88, "relaxed_force_constant_N_per_m": 281, "ligand's_intrinsic_charge_e": -0.25}, {"ligand": "NEtMe", "count": 2, "distances_Å": {"Mo–N": 2.035}, "bond_order": 0.84, "relaxed_force_constant_N_per_m": 243, "ligand's_intrinsic_charge_e": -0.27}, {"ligand": "NEtMe", "count": 3, "distances_Å": {"Mo–N": 2.019}, "bond_order": 0.86, "relaxed_force_constant_N_per_m": 258, "ligand's_intrinsic_charge_e": -0.25}], "angles_degrees": {"N–Mo–N": [88, 89, 90, 91, 92, 177, 178, 179]}, "centre's_charge_e": {"intrinsic": 1.5, "Bader": 2.45}, "dipole_moment_D": 0.34, "highest_filled_level_eV": -5.44, "orbital_gap_eV": 3.85, "zero_point_energy_kJ_per_mol": 1602.9, "entropy_at_298_K_J_per_mol_K": 813, "strongest_harmonic_infrared_bands_[cm⁻¹,km/mol]": [[894, 222], [1023, 436], [2968, 499], [2978, 526], [3051, 217]], "atoms_Å": "Mo 0.000 0.000 0.000; C 1.387 2.705 -0.904; N 1.113 1.300 -1.024; H 2.432 2.905 -0.626; H 1.201 3.242 -1.843; H 0.752 3.139 -0.134; H 1.626 0.905 -1.802; C 2.911 -1.831 -2.211; C 1.828 -2.216 -1.209; N 0.610 -1.433 -1.310; C -0.076 -1.797 -2.529; H 3.209 -0.788 -2.084; H 2.584 -1.969 -3.242; H 3.799 -2.449 -2.059; H 2.226 -2.123 -0.203; H 1.585 -3.280 -1.362; H -0.091 -2.889 -2.655; H 0.413 -1.387 -3.424; H -1.099 -1.438 -2.523; C 3.427 1.159 1.846; C 2.969 0.037 0.923; N 1.609 -0.419 1.160; C 1.617 -1.324 2.288; H 3.349 0.885 2.900; H 2.828 2.055 1.685; H 4.472 1.406 1.646; H 3.050 0.384 -0.105; H 3.660 -0.812 1.034; H 2.196 -0.919 3.127; H 2.083 -2.287 2.026; H 0.609 -1.523 2.637; C -2.094 -3.402 0.071; C -0.967 -2.789 0.889; N -1.072 -1.348 1.054; C -1.976 -1.057 2.141; H -2.078 -3.018 -0.948; H -3.075 -3.186 0.500; H -1.983 -4.488 0.030; H -0.951 -3.262 1.883; H -0.018 -3.025 0.413; H -2.916 -1.617 2.046; H -2.215 0.001 2.180; H -1.545 -1.347 3.112; C -1.962 2.554 -2.424; C -1.469 1.115 -2.489; N -1.554 0.390 -1.231; C -2.899 -0.107 -1.061; H -1.914 3.010 -3.416; H -2.997 2.618 -2.083; H -1.345 3.142 -1.746; H -2.053 0.577 -3.251; H -0.433 1.116 -2.825; H -3.644 0.688 -1.200; H -3.136 -0.884 -1.804; H -3.037 -0.536 -0.074; C 0.417 3.146 2.830; C -0.042 1.715 2.578; N -0.606 1.460 1.263; C -1.743 2.328 1.061; H -0.411 3.857 2.824; H 1.144 3.467 2.083; H 0.895 3.207 3.810; H 0.796 1.042 2.726; H -0.797 1.464 3.341; H -2.336 1.993 0.219; H -2.380 2.355 1.958; H -1.445 3.366 0.863"}}, {"species": "C2H4", "name": "ethylene", "formula": "C2H4", "smiles": "C=C", "spin": "singlet"}], "notes_on_the_results": {"doubts": ["The barrier by ωB97M(2) lies 40 kJ/mol outside the range of ωB97M-V, PBE0-D3(BJ) and r²SCAN-D4. Either side may be wrong, as where one determinant describes a species badly.", "In ωB97M-V, the saddle is a mixture of spins (⟨S²⟩ is 0.86, against 0.00 for a pure singlet), and its energy isn't corrected for that.", "The DFT code warned of the saddle in r²SCAN-D4 (changed spin), so that method's value is less sure."]}, "run_times": ["search over shapes, conformers and spins, with the learned potential OrbMol-v2, 3 runs (6 to 73 atoms): 14 to 4,081 s each on 4 vCPUs (AMD EPYC).", "PBE0-D3(BJ) relaxations and vibrations, in the DFT code (73 atoms): 150 s on one H200.", "single points in four functionals, with PBE0's charges and bond orders, in the DFT code, 2 runs (73 atoms): 81 to 100 s each on one H200.", "PBE0-D3(BJ) relaxations and vibrations, in the DFT code (67 atoms): 1,834 s on 32 vCPUs (AMD EPYC).", "single points in four functionals, with PBE0's charges and bond orders, in the DFT code (67 atoms): 946 s on 32 vCPUs (AMD EPYC).", "PBE0-D3(BJ) relaxations and vibrations, in the DFT code (6 atoms): 10 s on 4 vCPUs (AMD EPYC).", "single points in four functionals, with PBE0's charges and bond orders, in the DFT code (6 atoms): 17 s on 4 vCPUs (AMD EPYC).", "PBE0 single points without and with spin–orbit coupling, in the DFT code, 3 runs (67 to 73 atoms): 83 to 1,590 s each on 32 vCPUs (AMD EPYC, Intel Xeon).", "PBE0 single points without and with spin–orbit coupling, in the DFT code (6 atoms): 3 s on 4 vCPUs (AMD EPYC).", "search for the saddle point, with the learned potential OrbMol-v2 (73 atoms): 8,972 s on 4 vCPUs (AMD EPYC).", "PBE0-D3(BJ) saddle search and vibrations, in the DFT code (73 atoms): 240 s on one H100."]}